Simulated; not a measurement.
{"formula": "GaSn4", "space_group": "C2/m", "property": "band gap", "method": {"name": "HSE06, without phonons or spin–orbit coupling", "program": "dft", "known_error": "In our tests HSE06 closed several narrow gaps, of up to 0.3 eV, and an optical one of 0.75 eV. A zero can also be false where the real crystal has a lower symmetry."}, "notes": ["The remaining notes are on the crystal's structure and ground state.", "r²SCAN puts grey tin, the reference for Sn, about 0.1 eV per atom too far below white tin, the metal (against the real difference in Mehl et al., arXiv:2010.07168). So a metal's formation energy can be about 0.1 eV too high for each Sn atom, as our fit to measured intermetallics also finds, with a wide scatter. That changes its energy above the hull only where elemental Sn is a competing phase."], "caution": "The crystal's structure or ground state is in some doubt; see the notes after the results.", "structure": {"cell": {"a": 9.032, "b": 8.463, "c": 8.233, "beta": 124.34}, "sites": [["Ga", "4g", 0, 0.1611, 0], ["Sn", "4i", 0.206, 0, 0.4293], ["Sn", "4i", 0.2965, 0, 0.8645], ["Sn", "8j", 0.0734, 0.3067, 0.7219]], "relaxed_in": "r²SCAN", "starting_structure": "a calculated one from the Alexandria database"}, "values": {"band_gap_eV": 0.0, "band_gap_with_spin_orbit_eV": null}, "ground_state": {"method": "r²SCAN", "program": "dft", "energy_above_hull_meV_per_atom": 227, "band_gap_eV": 0.0, "band_gap_with_spin_orbit_eV": 0.0, "magnetic_order": "none"}, "notes_on_the_results": {"notes": ["HSE06 with spin–orbit coupling wasn't run, since so plain a metal would have no gap with it either.", "The remaining notes are on the crystal's structure and ground state.", "Started from a learned potential's guess instead, DFT relaxes the crystal into another form, with space group C2/m and 26.23 Å³ per atom, which is 17 meV per atom lower, and which the energy above the hull doesn't count."]}, "run_times": {"this_property": ["HSE06 single point with band energies (10 atoms, 64 k-points, bands at 9 k-points): 48 s on 16 vCPUs (Intel Xeon)."]}}